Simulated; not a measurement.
{"formula": "SrPdGa2Ge", "space_group": "Cmcm", "property": "orbital make-up of the electronic states", "method": {"name": "r²SCAN, with Löwdin's projections of the states", "program": "our DFT code", "known_error": "In our tests on 61 crystals, our DFT code and VASP agreed within 0.05 eV on a centre and 1 point on a share nine times in ten, but another choice of orbitals often changes a share by 10 to 60% of itself, and typically moves a centre by 0.1 eV, or by 0.3 for an early metal's d and 0.7 for a metal's p."}, "notes": ["Our DFT code projects the states on free atoms' orbitals, made orthogonal by Löwdin's method, and our own script averages over energy, so counts and shares are approximate.", "A shell's centre is the mean energy of the middle 80% of its filled states, over all its element's atoms, and its marks are the means around their 10% and 90% points. Its count includes its share of the bonds, so a formally empty shell has one too.", "Energies are from the Fermi level, and states are counted down to −12 eV, or −17 for Ga 4s, Ga 4p, Ge 4s and Ge 4p. A shell may have gaps between its marks, so its centre is a mean and needn't be a level. Weight in a distant band can pull a mark far out, and the centre too.", "Densities of states are of both spins, and are converged to about 5%, except beside narrow peaks and in dips. Those at the Fermi level are averaged over about 0.1 eV, so beside a steep edge they take in its tail.", "The rest of the states lies in shells that aren't named, such as most elements' outer s, or in no orbital, as between the atoms. Most metals' empty p shells aren't projected on, so their neighbours' counts and shares take in part of that weight.", "The empty d shell of Sr is projected on for the shares, and not for the counts.", "The d shell of Sr is wide enough to take in part of the neighbours' states, so its weight at the Fermi level can be too high."], "values": {"filled_shells": {"Pd 4d": {"electrons_per_atom": 9.3, "centre_eV": -3.53, "lower_mark_eV": -4.9, "upper_mark_eV": -2.2}, "Ga 4s": {"electrons_per_atom": 1.2, "centre_eV": -6.36, "lower_mark_eV": -10.2, "upper_mark_eV": -1.8}, "Ga 4p": {"electrons_per_atom": 2.2, "centre_eV": -3.49, "lower_mark_eV": -8.8, "upper_mark_eV": -0.7}, "Ge 4s": {"electrons_per_atom": 1.4, "centre_eV": -8.54, "lower_mark_eV": -10.9, "upper_mark_eV": -3.7}, "Ge 4p": {"electrons_per_atom": 3.1, "centre_eV": -3.14, "lower_mark_eV": -6.8, "upper_mark_eV": -0.9}}, "states_at_the_fermi_level_per_eV_per_atom": 0.29, "mean_states_per_eV_per_atom_in_ranges_from_the_fermi_level": {"−1.5 to 0 eV": 0.34, "−0.3 to 0 eV": 0.32, "0 to 0.3 eV": 0.25, "0 to 1.5 eV": 0.28}, "shares_at_the_fermi_level_percent": {"Ga 4p": 33, "Ge 4p": 18, "Sr 4d": 16, "Pd 4d": 14, "Ga 4s": 10, "Ge 4s": 3, "the rest": 6}, "states_at_the_fermi_level_per_eV_per_atom_of_its_element": {"Sr 4d": 0.23, "Pd 4d": 0.2, "Ga 4s": 0.072, "Ga 4p": 0.24, "Ge 4s": 0.038, "Ge 4p": 0.26}}, "structure": {"cell": {"a": 6.488, "b": 10.507, "c": 5.919}, "sites": [["Sr", "4c", 0, 0.2365, 0.25], ["Pd", "4c", 0, 0.8967, 0.25], ["Ga", "8e", 0.2721, 0, 0], ["Ge", "4c", 0, 0.6536, 0.25]], "relaxed_in": "r²SCAN", "starting_structure": "a calculated one, made by putting other elements into a structure from the Materials Project or the Crystallography Open Database and relaxing it with the learned potential PET-OMat"}, "ground_state": {"method": "r²SCAN", "program": "our DFT code", "energy_above_hull_meV_per_atom": 0, "magnetic_order": "none"}, "notes_on_the_results": {"notes": ["Within 1.5 eV of the Fermi level the density of states, per eV and atom and averaged over about 0.1 eV, is highest (0.58) at the lower end of that range. Within 1.5 eV of the Fermi level it is lowest (0.22) at +0.40 eV."]}, "run_times": {"this_property": ["Our DFT code, r²SCAN single point with density of states, 2 runs (10 atoms, 294 k-points, 1,584-point k-mesh for the density of states): 29 to 33 s each on 16 vCPUs (AMD EPYC).", "Of these, the runs added for the analysis of the shells (methods run: r²SCAN) used 8.8 vCPU-minutes.", "Of these, the runs added for the analysis of the Fermi level (methods run: r²SCAN) used 7.7 vCPU-minutes.", "A calculation may also rest on runs that weren't added for it."]}}